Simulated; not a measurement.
{"formula": "C14H13AgClN5O4", "space_group": "P2_1/m", "property": "orbital make-up of the electronic states", "method": {"name": "r²SCAN+rVV10, with Löwdin's projections of the states", "program": "our DFT code", "known_error": "In our tests on 61 crystals, our DFT code and VASP agreed within 0.05 eV on a centre and 1 point on a share nine times in ten, but another choice of orbitals often changes a share by 10 to 60% of itself, and typically moves a centre by 0.1 eV, or by 0.3 for an early metal's d and 0.7 for a metal's p."}, "notes": ["Our DFT code projects the states on free atoms' orbitals, made orthogonal by Löwdin's method, and our own script averages over energy, so counts and shares are approximate.", "A shell's centre is the mean energy of the middle 80% of its filled states, over all its element's atoms, and its marks are the means around their 10% and 90% points. Its count includes its share of the bonds, so a formally empty shell has one too.", "What a shell has below the lowest energy that is counted, as in the 2s bands of N, O and F, is left out, so its count can be short.", "Energies are from the valence-band top, and states are counted down to −12 eV. A shell may have gaps between its marks, so its centre is a mean and needn't be a level. Weight in a distant band can pull a mark far out, and the centre too.", "The shares of the highest filled and the lowest empty state are means over any states that are degenerate with them. Those within 0.3 eV can differ, since a flatter band nearby can outweigh that state.", "The rest of the states lies in shells that aren't named, such as most elements' outer s, or in no orbital, as between the atoms. Most metals' empty p shells aren't projected on, so their neighbours' counts and shares take in part of that weight.", "The remaining notes are on the crystal's structure and ground state.", "r²SCAN+rVV10 puts Cu's and Ag's filled d levels too high, so such a compound's gap is typically 0.6 to 1.1 eV too narrow, and can close."], "structure": {"cell": {"a": 6.054, "b": 15.457, "c": 8.422, "beta": 98.04}, "sites": [["Ag", "2a", 0, 0, 0], ["C", "2e", 0.1281, 0.25, 0.4596], ["C", "2e", 0.8871, 0.25, 0.4407], ["C", "4f", 0.1735, 0.545, 0.3867], ["C", "4f", 0.3579, 0.09, 0.8417], ["C", "4f", 0.364, 0.5301, 0.3031], ["C", "4f", 0.3664, 0.558, 0.8033], ["C", "4f", 0.4532, 0.0517, 0.28], ["C", "4f", 0.4636, 0.6019, 0.2418], ["O", "2e", 0.6951, 0.25, 0.0111], ["O", "2e", 0.968, 0.25, 0.8347], ["O", "4f", 0.0343, 0.1735, 0.0811], ["N", "2e", 0.6946, 0.25, 0.4288], ["N", "4f", 0.0888, 0.0152, 0.4643], ["N", "4f", 0.2739, 0.0114, 0.8647], ["H", "2e", 0.1841, 0.25, 0.342], ["H", "4f", 0.1056, 0.6105, 0.3825], ["H", "4f", 0.192, 0.1921, 0.5249], ["H", "4f", 0.2801, 0.1441, 0.8936], ["H", "4f", 0.2933, 0.6202, 0.8236], ["H", "4f", 0.3826, 0.1095, 0.3247], ["H", "4f", 0.3992, 0.6663, 0.257], ["Cl", "2e", 0.9315, 0.25, 1.0016]], "relaxed_in": "r²SCAN+rVV10", "starting_structure": "a measured one from the Crystallography Open Database"}, "values": {"filled_shells": {"Ag 4d": {"electrons_per_atom": 9.8, "centre_eV": -2.09, "lower_mark_eV": -3.7, "upper_mark_eV": -0.8}, "C 2p": {"electrons_per_atom": 2.7, "centre_eV": -5.39, "lower_mark_eV": -9.7, "upper_mark_eV": -1.8}, "O 2p": {"electrons_per_atom": 4.7, "centre_eV": -3.83, "lower_mark_eV": -8.5, "upper_mark_eV": -1.5}, "N 2p": {"electrons_per_atom": 3.5, "centre_eV": -4.26, "lower_mark_eV": -8.8, "upper_mark_eV": -1.1}, "H 1s": {"electrons_per_atom": 0.7, "centre_eV": -6.13, "lower_mark_eV": -9.8, "upper_mark_eV": -3.1}, "Cl 3p": {"electrons_per_atom": 1.4, "centre_eV": -8.37, "lower_mark_eV": -8.5, "upper_mark_eV": -6.8}}, "shares_within_0.3_eV_of_the_valence_band_top_percent": {"Ag 4d": 48, "N 2p": 17, "O 2p": 8, "C 2p": 6, "H 1s": 2, "the rest": 20}, "shares_within_0.3_eV_of_the_conduction_band_bottom_percent": {"C 2p": 67, "N 2p": 29, "Ag 4d": 1, "the rest": 3}, "shares_of_the_highest_filled_state_percent": {"Ag 4d": 46, "N 2p": 16, "O 2p": 14, "C 2p": 6, "H 1s": 1, "the rest": 17}, "shares_of_the_lowest_empty_state_percent": {"C 2p": 66, "N 2p": 30, "the rest": 4}}, "ground_state": {"method": "r²SCAN+rVV10", "program": "our DFT code", "energy_above_hull_meV_per_atom": 510, "magnetic_order": "none"}, "notes_on_the_results": {"notes": ["The remaining notes are on the crystal's structure and ground state.", "Its volume ends 5% smaller than in the measured structure from which it began. The calculation leaves out thermal and zero-point expansion."]}, "run_times": {"this_property": ["Our DFT code, r²SCAN+rVV10 single point with density of states (76 atoms, 45 k-points, 280-point k-mesh for the density of states): 3.4 min on 16 vCPUs (AMD EPYC)."]}}